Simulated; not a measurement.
{"material": "amorphous SiO₂/largely crystalline HfO₂ with an oxide layer of 50% Ga and 50% Ti", "family": "dipole layers between amorphous silica and largely crystalline hafnia", "design": {"dopant": "Ga", "codopant": "Ti", "share": 50}, "added_cations_1e14_per_cm2": {"Ga": 3.63, "Ti": 3.63}, "method": "Learned potentials made this structure. NEP89 quenched the two films, and PET-MAD relaxed them, and then, with every mass set to 25 u, melted the middle of the stack at 5000 K, held it at 3200 K for 4.5 ps, cooled it to 1400 K in 9 ps and then to 100 K, and relaxed it. r²SCAN at 500 eV (PAW, Γ point, dipole correction) then relaxed it for up to 12 steps, towards 0.12 eV/Å. Atoms tagged 0 stayed where the potentials put them, and those tagged 2 moved as one body. The undoped stacks' and crystalline oxides' values were calculated beforehand in the DFT code, with the same PAW files. A threshold shift is the vacuum step of a blank, which is the same stack with a layer of HfO₂, less this stack's.", "check_against_measurements": "This method missed its check: for six elements, differences between mean shifts were 0.32 V off, where 0.25 was allowed and predicting no change gives 0.44. That supports a large change's direction, and not its size. The other quantities are unchecked. No measured shift was compared for Ga. Measured with Ti alone, in other stacks: about +0.25 V for 1 nm of its oxide (Maeng et al., Applied Physics Letters 96, 082905, 2010).", "limits": "There is no silicon channel, gate metal or fixed charge, and the layer was put at the interface by hand. The potentials have no explicit long-range electrostatics. PET-MAD's energies favour large dipoles more than r²SCAN's do, so it probably exaggerates differences between layers. The slab's free faces can set its gap. The melt's height is fixed by an assumed volume for each oxide, which the added thickness mostly repeats.", "note": "This is one small glass. Its step scatters from glass to glass by 0.6 to 1.2 V, depending on the layer, so only the mean of many is a prediction. A state's shares are as the DFT code divides it among the atoms, and another division would give other shares.", "zero_of_the_shifts": "The blank only adds HfO₂ to HfO₂, which should shift nothing, yet its vacuum step lies 0.26 ± 0.05 V from that of the stack with no layer, for an unknown cause. So the zero of these shifts is unsure by about that much, and those from the blank were mostly more negative than the measured ones.", "threshold_shift_of_all_cells_V": {"mean": 0.102, "standard_error": 0.063, "cells": 127, "mean_from_the_stack_with_no_layer": 0.364}, "r2SCAN": {"vacuum_step_hafnia_less_silica_eV": -1.296, "slab_gap_eV": 2.625, "highest_filled_state_shares": {"O": 0.94, "Si": 0.0, "Hf": 0.05, "Ti": 0.0, "Ga": 0.0}, "lowest_empty_state_shares": {"O": 0.19, "Si": 0.0, "Hf": 0.02, "Ti": 0.79, "Ga": 0.0}, "threshold_shift_V": -0.628, "largest_force_left_eV_per_angstrom": 0.097, "dopants": {"Ga": {"effective_coordination_number": 3.95, "oxygen_bond_angstrom": 1.862, "share_of_its_oxygens_on_Si": 0.12, "share_of_its_oxygens_on_Hf": 0.94}, "Ti": {"effective_coordination_number": 4.34, "oxygen_bond_angstrom": 1.878, "share_of_its_oxygens_on_Si": 0.29, "share_of_its_oxygens_on_Hf": 0.71}}, "Si_O_Si_bridges": 43, "oxygens_on_one_Si": 10, "O_O_bonds": 0}, "structure_from_the_learned_potentials": {"cell_angstrom": [10.5, 10.5, 29.0], "elements": "O O O O O Si O Si O O O O Si O Si O Si O Si O O O O Si O Si Si Si O Si O O O Si O Si Si O Si Si O O Si O O Si O Si O O O O O O O Si Si O O O O Si O O O O O O Si O O Si O O O O Hf O Hf Hf Hf Hf O O O O O O O Hf O O O O O O Hf O Hf Hf O O O O O O Hf O O O O Hf O Hf O O O Hf O Hf O O O O Hf O O O O O Hf Hf Hf O O Hf Hf O O Hf O Hf Hf Hf O O Ti O Ga Ga O O Ti Ga Ti O O O O O Ti O O Ga O O", "tags": "1110100010101001100111111110100100011111110100100011001110100000010000101121112222212122212111212212111121221121212122222211221222121111121121121111111111111111111111", "positions_angstrom": [[4.164, 1.47, 10.76], [2.629, 7.714, 10.008], [5.535, 5.123, 12.397], [7.817, 4.798, 8.128], [10.419, 3.935, 12.299], [1.522, 1.25, 6.377], [5.402, 3.393, 7.871], [4.64, 0.647, 6.508], [7.132, 8.456, 11.832], [2.52, 8.545, 5.557], [4.318, 4.599, 9.932], [1.077, 5.396, 6.858], [4.415, 0.367, 9.58], [9.558, 6.74, 8.089], [8.636, 4.002, 6.972], [9.465, 0.874, 9.271], [3.036, 7.531, 11.566], [3.071, 0.876, 6.263], [10.462, 2.067, 8.731], [5.717, 10.182, 12.895], [1.888, 8.216, 12.44], [7.912, 7.044, 9.882], [3.692, 1.31, 13.556], [9.182, 4.955, 11.924], [7.529, 0.464, 11.056], [8.978, 6.381, 18.553], [6.4, 9.897, 11.472], [1.106, 8.886, 6.275], [7.93, 4.37, 12.736], [4.436, 5.568, 5.876], [0.708, 10.421, 5.814], [0.529, 2.861, 10.002], [4.964, 9.688, 5.875], [10.241, 6.297, 6.67], [1.336, 2.779, 5.772], [8.468, 7.838, 11.176], [4.172, 4.808, 11.547], [9.412, 9.153, 10.877], [3.334, 1.927, 12.106], [9.098, 0.29, 10.743], [4.505, 8.057, 12.013], [9.209, 4.944, 10.298], [2.011, 4.146, 6.404], [9.807, 1.302, 11.798], [1.316, 8.785, 7.901], [4.153, 4.334, 8.356], [1.731, 1.796, 12.028], [5.995, 3.208, 6.347], [0.04, 7.7, 5.892], [4.352, 5.691, 7.497], [9.449, 5.737, 15.091], [0.722, 3.469, 15.839], [7.597, 3.036, 6.241], [9.241, 5.176, 6.002], [2.938, 10.24, 9.401], [0.376, 2.514, 11.582], [6.471, 4.293, 13.486], [9.753, 3.099, 7.713], [9.104, 6.668, 12.254], [5.626, 4.54, 5.482], [3.855, 8.33, 7.796], [4.02, 8.399, 6.166], [4.667, 7.1, 5.43], [5.421, 1.825, 5.743], [1.115, 1.322, 7.922], [5.448, 9.785, 10.183], [2.792, 3.655, 7.757], [5.012, 0.698, 8.093], [2.661, 8.774, 8.818], [3.067, 4.83, 5.362], [3.567, 3.501, 12.197], [8.626, 5.834, 9.058], [0.385, 3.079, 18.753], [6.32, 8.61, 17.504], [2.213, 2.046, 23.636], [5.699, 5.582, 20.033], [3.953, 9.105, 19.681], [5.029, 5.526, 17.318], [7.463, 8.443, 23.209], [2.212, 5.857, 22.114], [0.463, 8.444, 23.212], [0.463, 3.193, 23.212], [7.463, 6.97, 21.821], [9.215, 0.072, 19.924], [0.462, 9.695, 21.627], [7.048, 8.055, 14.428], [0.464, 1.722, 21.822], [5.714, 7.298, 23.636], [0.463, 4.445, 21.629], [3.635, 5.86, 15.755], [9.211, 9.737, 23.583], [0.58, 8.756, 17.804], [8.316, 7.792, 19.039], [8.88, 0.255, 15.519], [9.212, 2.046, 23.635], [9.474, 5.609, 19.905], [3.964, 8.443, 23.213], [7.462, 1.72, 21.821], [4.687, 1.63, 18.096], [5.712, 5.857, 22.114], [5.126, 9.654, 15.299], [2.077, 5.486, 19.85], [3.91, 10.084, 17.916], [3.827, 3.999, 15.066], [2.212, 7.296, 23.638], [2.962, 7.665, 16.751], [5.712, 0.608, 22.111], [9.213, 7.296, 23.637], [5.838, 8.37, 20.005], [3.938, 7.096, 18.957], [3.961, 4.443, 21.63], [0.629, 9.956, 19.499], [7.462, 9.694, 21.626], [10.471, 9.552, 16.037], [3.961, 9.693, 21.628], [5.603, 0.437, 19.756], [2.21, 9.738, 23.586], [2.212, 0.608, 22.112], [0.463, 6.971, 21.823], [9.213, 0.608, 22.11], [5.712, 2.047, 23.636], [5.712, 4.489, 23.588], [5.753, 2.15, 16.377], [7.671, 5.689, 17.835], [7.462, 3.192, 23.212], [3.963, 1.721, 21.823], [2.257, 5.189, 17.22], [3.962, 6.969, 21.825], [7.46, 4.444, 21.628], [2.21, 4.488, 23.589], [6.078, 6.925, 18.579], [9.213, 5.857, 22.113], [7.352, 9.7, 19.443], [10.384, 6.2, 17.665], [8.425, 3.133, 16.944], [1.616, 2.485, 17.33], [4.08, 4.711, 19.242], [9.212, 4.486, 23.585], [2.227, 0.454, 19.956], [6.693, 4.007, 16.855], [5.713, 9.738, 23.585], [1.875, 7.059, 18.306], [7.105, 9.552, 15.998], [3.963, 3.192, 23.213], [6.553, 4.932, 14.997], [3.958, 7.428, 14.454], [5.332, 8.494, 13.618], [1.662, 6.164, 14.891], [1.846, 7.935, 14.189], [8.92, 1.441, 17.006], [5.926, 2.796, 13.733], [10.37, 8.33, 14.319], [0.505, 5.214, 15.985], [0.468, 4.471, 19.79], [4.479, 2.336, 14.864], [3.062, 5.933, 11.806], [8.794, 8.263, 16.227], [1.977, 8.386, 19.836], [7.6, 0.295, 17.708], [3.279, 1.612, 16.451], [8.865, 7.339, 14.594], [5.643, 3.378, 18.599], [0.266, 0.834, 17.325], [3.539, 9.398, 16.236], [1.922, 9.52, 15.276], [3.186, 2.89, 18.712]]}, "structure_after_r2SCAN": {"cell_angstrom": [10.5, 10.5, 29.0], "elements": "O O O O O Si O Si O O O O Si O Si O Si O Si O O O O Si O Si Si Si O Si O O O Si O Si Si O Si Si O O Si O O Si O Si O O O O O O O Si Si O O O O Si O O O O O O Si O O Si O O O O Hf O Hf Hf Hf Hf O O O O O O O Hf O O O O O O Hf O Hf Hf O O O O O O Hf O O O O Hf O Hf O O O Hf O Hf O O O O Hf O O O O O Hf Hf Hf O O Hf Hf O O Hf O Hf Hf Hf O O Ti O Ga Ga O O Ti Ga Ti O O O O O Ti O O Ga O O", "tags": "1110100010101001100111111110100100011111110100100011001110100000010000101121112222212122212111212212111121221121212122222211221222121111121121121111111111111111111111", "positions_angstrom": [[4.13, 1.506, 10.727], [2.622, 7.698, 9.987], [5.505, 5.156, 12.354], [7.817, 4.798, 8.128], [10.405, 3.958, 12.295], [1.522, 1.25, 6.377], [5.402, 3.393, 7.871], [4.64, 0.647, 6.508], [7.133, 8.477, 11.786], [2.52, 8.545, 5.557], [4.291, 4.611, 9.926], [1.077, 5.396, 6.858], [4.397, 0.384, 9.572], [9.558, 6.74, 8.089], [8.636, 4.002, 6.972], [9.466, 0.881, 9.263], [3.025, 7.552, 11.544], [3.071, 0.876, 6.263], [10.462, 2.067, 8.731], [5.725, 10.209, 12.865], [1.879, 8.273, 12.39], [7.901, 7.045, 9.867], [3.68, 1.316, 13.512], [9.175, 4.98, 11.905], [7.521, 0.48, 11.015], [8.938, 6.464, 18.455], [6.402, 9.912, 11.441], [1.106, 8.886, 6.275], [7.905, 4.401, 12.688], [4.436, 5.568, 5.876], [0.708, 10.421, 5.814], [0.519, 2.87, 10.0], [4.964, 9.688, 5.875], [10.241, 6.297, 6.67], [1.336, 2.779, 5.772], [8.47, 7.854, 11.145], [4.135, 4.832, 11.533], [9.413, 9.172, 10.866], [3.302, 1.948, 12.076], [9.093, 0.305, 10.732], [4.5, 8.086, 11.958], [9.216, 4.946, 10.283], [2.011, 4.146, 6.404], [9.778, 1.326, 11.794], [1.316, 8.785, 7.901], [4.153, 4.334, 8.356], [1.7, 1.806, 12.023], [5.995, 3.208, 6.347], [0.04, 7.7, 5.892], [4.352, 5.691, 7.497], [9.41, 5.768, 15.048], [0.738, 3.516, 15.738], [7.597, 3.036, 6.241], [9.241, 5.176, 6.002], [2.927, 10.239, 9.404], [0.351, 2.535, 11.58], [6.448, 4.338, 13.434], [9.753, 3.099, 7.713], [9.103, 6.686, 12.215], [5.626, 4.54, 5.482], [3.855, 8.33, 7.796], [4.02, 8.399, 6.166], [4.667, 7.1, 5.43], [5.421, 1.825, 5.743], [1.115, 1.322, 7.922], [5.43, 9.809, 10.171], [2.792, 3.655, 7.757], [5.012, 0.698, 8.093], [2.661, 8.774, 8.818], [3.067, 4.83, 5.362], [3.523, 3.524, 12.181], [8.626, 5.834, 9.058], [0.351, 3.187, 18.617], [6.309, 8.701, 17.438], [2.147, 2.131, 23.53], [5.65, 5.655, 19.929], [3.909, 9.152, 19.599], [5.001, 5.609, 17.221], [7.397, 8.528, 23.103], [2.145, 5.942, 22.007], [0.397, 8.529, 23.105], [0.397, 3.278, 23.105], [7.397, 7.055, 21.715], [9.155, 0.159, 19.82], [0.396, 9.78, 21.52], [6.995, 8.094, 14.377], [0.397, 1.807, 21.715], [5.648, 7.383, 23.529], [0.397, 4.53, 21.522], [3.606, 5.921, 15.686], [9.145, 9.822, 23.476], [0.535, 8.834, 17.697], [8.306, 7.879, 18.956], [8.821, 0.314, 15.418], [9.146, 2.131, 23.528], [9.407, 5.674, 19.804], [3.897, 8.528, 23.106], [7.396, 1.806, 21.714], [4.658, 1.697, 18.014], [5.646, 5.942, 22.007], [5.067, 9.701, 15.237], [2.013, 5.57, 19.754], [3.876, 10.142, 17.846], [3.794, 4.042, 15.033], [2.146, 7.382, 23.531], [2.926, 7.759, 16.655], [5.646, 0.693, 22.004], [9.146, 7.381, 23.53], [5.79, 8.436, 19.912], [3.884, 7.15, 18.853], [3.894, 4.528, 21.524], [0.567, 10.026, 19.403], [7.396, 9.779, 21.519], [10.421, 9.621, 15.941], [3.895, 9.778, 21.522], [5.554, 0.514, 19.665], [2.144, 9.823, 23.479], [2.146, 0.693, 22.005], [0.397, 7.056, 21.716], [9.147, 0.693, 22.004], [5.646, 2.132, 23.53], [5.646, 4.574, 23.481], [5.724, 2.204, 16.301], [7.634, 5.772, 17.733], [7.396, 3.278, 23.105], [3.897, 1.806, 21.716], [2.221, 5.284, 17.138], [3.896, 7.055, 21.719], [7.394, 4.529, 21.522], [2.144, 4.573, 23.482], [6.028, 6.994, 18.485], [9.147, 5.942, 22.006], [7.305, 9.775, 19.343], [10.345, 6.282, 17.578], [8.383, 3.201, 16.835], [1.58, 2.52, 17.242], [4.021, 4.79, 19.162], [9.146, 4.571, 23.478], [2.139, 0.559, 19.836], [6.656, 4.073, 16.792], [5.647, 9.824, 23.478], [1.83, 7.15, 18.196], [7.059, 9.627, 15.915], [3.897, 3.278, 23.106], [6.519, 4.998, 14.929], [3.922, 7.457, 14.375], [5.287, 8.533, 13.582], [1.622, 6.211, 14.811], [1.786, 7.98, 14.133], [8.874, 1.51, 16.902], [5.898, 2.843, 13.672], [10.32, 8.343, 14.263], [0.488, 5.256, 15.913], [0.411, 4.557, 19.683], [4.452, 2.385, 14.802], [3.031, 5.958, 11.806], [8.747, 8.339, 16.16], [1.934, 8.466, 19.736], [7.555, 0.376, 17.61], [3.249, 1.618, 16.37], [8.806, 7.366, 14.568], [5.605, 3.454, 18.507], [0.213, 0.902, 17.222], [3.464, 9.519, 16.158], [1.862, 9.586, 15.178], [3.155, 2.971, 18.592]]}, "run_times": ["melt and quench of 2 cells with the learned potential PET-MAD, 64 runs (166 atoms): 3,446 to 5,649 s each on 4 vCPUs (AMD EPYC).", "r²SCAN relaxation, 128 runs (166 atoms): 92 to 744 s each on 16 vCPUs (AMD EPYC, Intel Xeon).", "HSE06 single point, 4 runs (166 atoms): 446 to 1,304 s each on 16 vCPUs (AMD EPYC, Intel Xeon)."]}